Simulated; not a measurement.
{"formula": "CuNiAlF6", "space_group": "P-31c", "property": "Bader charges", "method": {"name": "r²SCAN+U (U = 2.4 eV on Ni), with Bader's analysis of the density", "program": "our DFT code", "known_error": "In our tests on over 100 crystals, our DFT code's and VASP's mean charges of an element differed by 0.01 e in the median, and by about 0.3 e at most, in perchlorates, where our DFT code's match a calculation with all the electrons."}, "notes": ["A Bader charge is not an oxidation state: in a salt it's usually smaller, and in an alloy it also counts how the atoms share the space.", "Our own script averages the atoms' charges, and gives any maximum of the density on a bond between two like atoms of a non-metal or metalloid to those atoms.", "The remaining notes are on the crystal's structure and ground state.", "In our tests on five chlorides and bromides, the gap in r²SCAN with a U was up to 1.5 eV too narrow. We have tested no fluoride, whose gap may be several eV too narrow.", "r²SCAN+U can choose the wrong magnetic order, or give one to a crystal that really has none."], "caution": "The crystal's structure or ground state is in some doubt; see the notes after the results.", "values": {"mean_charges_e": {"Cu": 0.88, "Ni": 1.47, "Al": 2.63, "F": -0.83}, "mean_basin_volumes_Å3": {"Cu": 12.7, "Ni": 9.1, "Al": 3.0, "F": 13.0}}, "structure": {"cell": {"a": 5.07, "c": 9.211}, "sites": [["Cu", "2b", 0, 0, 0], ["Ni", "2c", "1/3", "2/3", 0.25], ["Al", "2d", "2/3", "1/3", 0.25], ["F", "12i", 0.0292, 0.3767, 0.6402]], "relaxed_in": "r²SCAN+U (U = 2.4 eV on Ni)", "starting_structure": "a calculated one from the Alexandria database"}, "ground_state": {"method": "r²SCAN+U", "program": "our DFT code", "energy_above_hull_meV_per_atom": 138, "magnetic_order": "antiferromagnetic", "kind_of_order_is_decided_in_this_method": false}, "notes_on_the_results": {"notes": ["The remaining notes are on the crystal's structure and ground state.", "The magnetic order is undecided, since the lowest states are too close to rank with confidence."]}, "run_times": {"this_property": ["Our DFT code, r²SCAN+U single point with Bader charges (18 atoms, 256 k-points, spin-polarised): 26 s on 16 vCPUs (AMD EPYC)."]}}